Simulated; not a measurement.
{"formula": "Ti3CrCo2", "space_group": "Cmmm", "property": "relaxed structure and formation energy", "method": {"name": "r²SCAN", "program": "dft", "known_error": "On magnetic metals in our tests, it missed measured formation enthalpies by 0.08 eV per atom and volumes by 2% on average. Its competing phases and elements may have used one too. Put on one zero, their energies agreed within 0.13 meV per atom in nine of ten, but about one magnetic run in fifty ended in another state."}, "notes": ["A learned potential took the relaxation's first steps, and DFT finished it. No distortion of lower symmetry was looked for, except any that an order of spins or orbitals brings, so the crystal may be unstable against one.", "The hull is built from a list of measured and predicted phases of these elements, in the same method. Most of those were relaxed by a learned potential and then loosely by DFT, which in a few left the potential's cell as it was.", "In our tests the cohesive energies of 22 transition metals missed by 0.4 eV per atom on average, and a compound carries its elements' errors in proportion.", "The states at the Fermi level are averaged over about 0.1 eV.", "A label such as Ti1 counts that element's sites, in the structure's order.", "Our list of phases has no other structure of this formula, so none was compared.", "r²SCAN puts the magnetic metals Cr, Fe and Co too low in energy beside many of their compounds, so one that has been made can seem unstable, most of all where that element is among its competing phases. In our tests, the formation energies of CoSb, Co₂P, Zr₂Co, HfCo₂, FeGe, FeSi and Cr₃Si lay about 0.1 to 0.2 eV per atom above measured ones, but those of Pt's alloys with Cr or Fe (CrPt₃, FePt, FePt₃ and Fe₃Pt) lay about as far below.", "r²SCAN can give a metal moments that are too large, or that the real one lacks, and can choose the wrong order."], "structure": {"cell": {"a": 4.271, "b": 12.812, "c": 2.973}, "sites": [["Ti", "2a", 0, 0, 0], ["Ti", "4i", 0, 0.3323, 0], ["Cr", "2c", 0.5, 0, 0.5], ["Co", "4j", 0, 0.1662, 0.5]], "relaxed_in": "r²SCAN", "before_relaxation": {"source": "a calculated one from the Alexandria database", "space_group": "Cmmm", "cell": {"a": 4.193, "b": 12.573, "c": 3.019}, "sites": [["Ti", "2a", 0, 0, 0], ["Ti", "4i", 0, 0.3349, 0], ["Cr", "2c", 0.5, 0, 0.5], ["Co", "4j", 0, 0.1694, 0.5]]}}, "values": {"formation_energy_eV_per_atom": -0.22, "energy_above_hull_meV_per_atom": 52, "cohesive_energy_eV_per_atom": 4.72, "band_gap_eV": 0.0, "states_at_fermi_level_per_eV_per_atom": 0.77, "unenhanced_sommerfeld_coefficient_mJ_per_K2_per_mol_of_atoms": 1.81, "density_g_per_cm3": 6.4, "volume_Å3_per_atom": 13.56, "magnetic_order": "ferromagnetic", "kind_of_order_is_decided_in_this_method": true, "net_moment_μB_per_formula_unit": 2.17, "dimensions_of_bonding": 3, "is_polar": false, "nearest_neighbours_Å": {"Ti–Co": 2.6, "Ti–Cr": 2.6}, "neighbours": {"Ti1": "4 Co at 2.60 Å, 4 Cr at 2.60 Å and 6 Ti (2 at 2.97 and 4 at 3.03 Å)", "Ti2": "6 Co at 2.60 Å, 2 Cr at 2.61 Å and 6 Ti (2 at 2.97, 2 at 3.00 and 2 at 3.03 Å)", "Cr": "8 Ti (4 at 2.60 and 4 at 2.61 Å), 2 Cr at 2.97 Å and 4 Co at 3.02 Å", "Co": "8 Ti at 2.60 Å, 4 Co (2 at 2.97 and 2 at 3.03 Å) and 2 Cr at 3.02 Å"}, "lowest_mixture_of_other_formulas": [{"formula": "TiCo", "space_group": "Pm-3m", "share_of_atoms": 0.667, "formation_energy_eV_per_atom": -0.408, "structure_is_from": "the Materials Project"}, {"formula": "Cr", "share_of_atoms": 0.167}, {"formula": "Ti", "share_of_atoms": 0.167}], "energy_above_that_mixture_meV_per_atom": 52}, "notes_on_the_results": {"notes": ["The formation energy is relative to ω-Ti (lower in r²SCAN than its usual form), antiferromagnetic bcc Cr and ferromagnetic fcc Co (lower in r²SCAN than its usual form).", "The relaxed crystal is itself among the listed phases, one from Alexandria."]}, "run_times": {"relaxation_and_ground_state": ["The learned potential PET-OMat, first guess at the structure, which DFT may not use (6 atoms): 9 s on 4 vCPUs (Intel Xeon).", "r²SCAN single point, 6 runs (spin-polarised): from 19 s (6 atoms, 120 k-points) to 3.3 min (12 atoms, 243 k-points, light settings) on 4 vCPUs (AMD EPYC), summing to 6.4 min.", "r²SCAN single point, 4 runs (12 atoms, spin-polarised, light settings): from 15 s (270 k-points) to 4.2 min (378 k-points) on 16 vCPUs (AMD EPYC), summing to 6.3 min.", "r²SCAN relaxation, 6 runs (spin-polarised): from 13 s (6 atoms, 432 k-points, 6 steps) to 83 s (24 atoms, 132 k-points, 6 steps) on 16 vCPUs (AMD EPYC), summing to 3.0 min.", "r²SCAN single point, 12 runs (6 atoms): from 9 s (486 k-points, light settings) to 39 s (1,056 k-points, spin-polarised) on 4 vCPUs (AMD EPYC), summing to 4.9 min.", "r²SCAN single point, 11 runs (spin-polarised): from 10 s (12 atoms, 280 k-points, light settings) to 84 s (24 atoms, 264 k-points) on 16 vCPUs (AMD EPYC), summing to 4.8 min.", "r²SCAN relaxation, 2 runs (12 atoms, 240 k-points, spin-polarised): 5.0 min (7 steps) and 5.8 min (8 steps) on 16 vCPUs (AMD EPYC).", "r²SCAN single point with band energies (6 atoms, 1,056 k-points, bands at 415 k-points, spin-polarised): 18 s on 16 vCPUs (AMD EPYC).", "Together these used 7.5 vCPU-hours."]}}